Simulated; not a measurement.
{"material": "amorphous Ta₀.₇In₀.₃O₂.₂ on GaN", "family": "amorphous insulators on GaN and silicon carbide", "design": {"channel": "GaN", "host": "Ta", "guest": "In", "share": 0.3, "nitrogen": 0}, "what": "one periodic stack of amorphous Ta₀.₇In₀.₃O₂.₂ and GaN(0001), with two interfaces", "formula": "Ga120In10Ta24H18N120O84", "method": "Quenched from the melt with the learned potential PET-MAD, and partly relaxed in r²SCAN with the channel's inner planes held. The barriers use this stack's line-up, HSE06 edges for the channel, and dielectric-dependent PBE0 edges for the vibrating glass. The channel is two mirrored halves, whose backs are capped with hydrogen and face each other across a gap.", "check_against_measurements": {"summary": "Barriers for holes were compared with 18 photoemission values from three groups, mostly of simple oxides on GaN. A change of insulator within one group's values was 0.63 eV off, against 1.03 eV for predicting no change, but among the metal oxides alone it was hardly better than predicting no change. Barriers for electrons failed the same check (1.6 eV off, no better than no change), and oxynitrides, the interface's own dipole and the other properties are unchecked.", "properties": {"barrier for holes": {"bar": "missed, with an error in a change of 0.63 eV, where 0.5 was allowed and predicting no change gives 1.03", "least_change_taken_as_resolved": "0.65 eV"}}, "failed": {"barrier for electrons": "an error in a change of 1.63 eV, against a bar of 0.50 and 1.60 for predicting no change"}}, "known_limit": "Against 12 measured cases on GaN and SiC, ten of this method's conduction edges were within about 0.8 eV, as often high as low. MgO's was about 3 eV too low, and that of an oxide of Al and Ti 1.5 eV too high. So a change in the barrier for electrons between insulators was no better than predicting none.", "caveats": ["By our own rule, a cell is partly crystallised if its cations' strongest Bragg peak is over half a perfect crystal's. Glassy ones have 0.15 to 0.4 of it, and some lie between.", "The hybrid's gaps of these glasses can miss those of real films by about 2 eV either way. Silica's is 9.9 eV against a measured 8.9 (Afanas'ev and Stesmans, 2000), and MgO's barriers on GaN are 2.3 eV for holes and 0.1 for electrons, against a measured 1.2 and 2.8 (Supardan and colleagues, 2019)."], "against_photoemission": "This very pair wasn't compared. In the check's Ta₂O₅ on GaN, the insulator's conduction edge over the channel's valence edge is 0.78 eV above one group's measured value, and the barrier for holes is 0.44 eV above one group's measured value. This design may miss by another amount.", "quench_ps": 13.8, "partly_crystallised": false, "strongest_bragg_peak_of_the_cations": 0.361, "barriers_ev": {"electrons": 0.871, "holes": 1.387}, "r2scan_gap_at_one_k_point_ev": 2.286, "largest_force_left_ev_angstrom": 0.063, "structure_from_learned_potential": {"lattice_angstrom": [[9.567, 5.524, 0.0], [-9.567, 5.524, 0.0], [0.0, 0.0, 47.375]], "sites_fractional": [["Ga", 0.0047, 0.505, 0.5915], ["Ga", 0.1658, 0.8316, 0.5928], ["Ga", 0.9955, 0.9913, 0.5916], ["Ga", 0.168, 0.3335, 0.5898], ["Ga", 0.3332, 0.6675, 0.5932], ["Ga", 0.3369, 0.1686, 0.5926], ["Ga", 0.5032, 0.5002, 0.5924], ["Ga", 0.6618, 0.8298, 0.5931], ["Ga", 0.5017, 0.9986, 0.5919], ["Ga", 0.6698, 0.3328, 0.5917], ["Ga", 0.8337, 0.6667, 0.593], ["Ga", 0.832, 0.1663, 0.5921], ["N", 0.1697, 0.6689, 0.5779], ["N", 0.3337, 0.0004, 0.58], ["N", 0.1663, 0.1616, 0.5791], ["N", 0.3371, 0.5025, 0.579], ["N", 0.498, 0.8319, 0.5781], ["N", 0.5016, 0.3317, 0.5784], ["N", 0.6681, 0.667, 0.5789], ["N", 0.8311, 0.9979, 0.5796], ["N", 0.6667, 0.1662, 0.578], ["N", 0.8347, 0.5006, 0.5792], ["N", 0.0003, 0.8298, 0.578], ["N", 0.9989, 0.3338, 0.5783], ["Ga", 0.1676, 0.6673, 0.5374], ["Ga", 0.3333, 0.9999, 0.5381], ["Ga", 0.1668, 0.1654, 0.5376], ["Ga", 0.3347, 0.5015, 0.5377], ["Ga", 0.4996, 0.8329, 0.5375], ["Ga", 0.5001, 0.3329, 0.5375], ["Ga", 0.6671, 0.667, 0.5379], ["Ga", 0.8326, 0.9994, 0.5379], ["Ga", 0.6666, 0.1666, 0.5373], ["Ga", 0.8336, 0.5004, 0.5377], ["Ga", 0.0001, 0.8325, 0.5374], ["Ga", 0.9993, 0.3334, 0.5373], ["N", 0.0, 0.5, 0.5239], ["N", 0.1667, 0.8333, 0.5239], ["N", 0.0, 0.0, 0.5239], ["N", 0.1667, 0.3333, 0.5239], ["N", 0.3333, 0.6667, 0.5239], ["N", 0.3333, 0.1667, 0.5239], ["N", 0.5, 0.5, 0.5239], ["N", 0.6667, 0.8333, 0.5239], ["N", 0.5, 0.0, 0.5239], ["N", 0.6667, 0.3333, 0.5239], ["N", 0.8333, 0.6667, 0.5239], ["N", 0.8333, 0.1667, 0.5239], ["Ga", 0.0, 0.5, 0.4826], ["Ga", 0.1667, 0.8333, 0.4826], ["Ga", 0.0, 0.0, 0.4826], ["Ga", 0.1667, 0.3333, 0.4826], ["Ga", 0.3333, 0.6667, 0.4826], ["Ga", 0.3333, 0.1667, 0.4826], ["Ga", 0.5, 0.5, 0.4826], ["Ga", 0.6667, 0.8333, 0.4826], ["Ga", 0.5, 0.0, 0.4826], ["Ga", 0.6667, 0.3333, 0.4826], ["Ga", 0.8333, 0.6667, 0.4826], ["Ga", 0.8333, 0.1667, 0.4826], ["N", 0.1667, 0.6667, 0.4691], ["N", 0.3333, 1.0, 0.4691], ["N", 0.1667, 0.1667, 0.4691], ["N", 0.3333, 0.5, 0.4691], ["N", 0.5, 0.8333, 0.4691], ["N", 0.5, 0.3333, 0.4691], ["N", 0.6667, 0.6667, 0.4691], ["N", 0.8333, 1.0, 0.4691], ["N", 0.6667, 0.1667, 0.4691], ["N", 0.8333, 0.5, 0.4691], ["N", 0.0, 0.8333, 0.4691], ["N", 1.0, 0.3333, 0.4691], ["Ga", 0.1667, 0.6667, 0.4278], ["Ga", 0.3333, 1.0, 0.4278], ["Ga", 0.1667, 0.1667, 0.4278], ["Ga", 0.3333, 0.5, 0.4278], ["Ga", 0.5, 0.8333, 0.4278], ["Ga", 0.5, 0.3333, 0.4278], ["Ga", 0.6667, 0.6667, 0.4278], ["Ga", 0.8333, 1.0, 0.4278], ["Ga", 0.6667, 0.1667, 0.4278], ["Ga", 0.8333, 0.5, 0.4278], ["Ga", 0.0, 0.8333, 0.4278], ["Ga", 1.0, 0.3333, 0.4278], ["N", 0.0, 0.5, 0.4143], ["N", 0.1667, 0.8333, 0.4143], ["N", 0.0, 0.0, 0.4143], ["N", 0.1667, 0.3333, 0.4143], ["N", 0.3333, 0.6667, 0.4143], ["N", 0.3333, 0.1667, 0.4143], ["N", 0.5, 0.5, 0.4143], ["N", 0.6667, 0.8333, 0.4143], ["N", 0.5, 0.0, 0.4143], ["N", 0.6667, 0.3333, 0.4143], ["N", 0.8333, 0.6667, 0.4143], ["N", 0.8333, 0.1667, 0.4143], ["Ga", 0.0, 0.5, 0.373], ["Ga", 0.1667, 0.8333, 0.373], ["Ga", 0.0, 0.0, 0.373], ["Ga", 0.1667, 0.3333, 0.373], ["Ga", 0.3333, 0.6667, 0.373], ["Ga", 0.3333, 0.1667, 0.373], ["Ga", 0.5, 0.5, 0.373], ["Ga", 0.6667, 0.8333, 0.373], ["Ga", 0.5, 0.0, 0.373], ["Ga", 0.6667, 0.3333, 0.373], ["Ga", 0.8333, 0.6667, 0.373], ["Ga", 0.8333, 0.1667, 0.373], ["N", 0.1667, 0.6667, 0.3594], ["N", 0.3333, 1.0, 0.3594], ["N", 0.1667, 0.1667, 0.3594], ["N", 0.3333, 0.5, 0.3594], ["N", 0.5, 0.8333, 0.3594], ["N", 0.5, 0.3333, 0.3594], ["N", 0.6667, 0.6667, 0.3594], ["N", 0.8333, 1.0, 0.3594], ["N", 0.6667, 0.1667, 0.3594], ["N", 0.8333, 0.5, 0.3594], ["N", 0.0, 0.8333, 0.3594], ["N", 1.0, 0.3333, 0.3594], ["H", 0.3333, 1.0, 0.3379], ["H", 0.1667, 0.1667, 0.3379], ["H", 0.3333, 0.5, 0.3379], ["H", 0.5, 0.8333, 0.3379], ["H", 0.6667, 0.6667, 0.3379], ["H", 0.6667, 0.1667, 0.3379], ["H", 0.8333, 0.5, 0.3379], ["H", 0.0, 0.8333, 0.3379], ["H", 1.0, 0.3333, 0.3379], ["Ga", 0.0073, 0.4992, 0.9994], ["Ga", 0.17, 0.8318, 0.9999], ["Ga", 0.0015, 0.001, 0.9983], ["Ga", 0.1715, 0.3342, 0.0024], ["Ga", 0.3372, 0.6664, 0.0012], ["Ga", 0.3371, 0.1664, 0.9992], ["Ga", 0.5038, 0.5003, 0.0001], ["Ga", 0.6691, 0.8334, 0.0016], ["Ga", 0.5019, 0.0039, 0.0006], ["Ga", 0.6686, 0.336, 0.9995], ["Ga", 0.8348, 0.6648, 0.999], ["Ga", 0.8336, 0.1659, 0.0011], ["N", 0.1699, 0.6653, 0.014], ["N", 0.3327, 0.9985, 0.0141], ["N", 0.1687, 0.1647, 0.0129], ["N", 0.3395, 0.5018, 0.0145], ["N", 0.5025, 0.8364, 0.0138], ["N", 0.5026, 0.3348, 0.0139], ["N", 0.6711, 0.6665, 0.0139], ["N", 0.8358, 0.9998, 0.0138], ["N", 0.6688, 0.17, 0.0135], ["N", 0.8392, 0.4997, 0.0126], ["N", 0.0015, 0.8336, 0.0118], ["N", 0.0014, 0.332, 0.0139], ["Ga", 0.1669, 0.6664, 0.0548], ["Ga", 0.333, 0.9998, 0.0547], ["Ga", 0.1671, 0.1657, 0.0544], ["Ga", 0.3349, 0.5007, 0.0552], ["Ga", 0.5002, 0.834, 0.0549], ["Ga", 0.5003, 0.3335, 0.0546], ["Ga", 0.6674, 0.6662, 0.0548], ["Ga", 0.8341, 1.0, 0.0548], ["Ga", 0.6668, 0.1674, 0.0547], ["Ga", 0.8342, 0.4999, 0.0542], ["Ga", 0.0001, 0.8334, 0.0539], ["Ga", 1.0, 0.3337, 0.055], ["N", 0.0, 0.5, 0.0683], ["N", 0.1667, 0.8333, 0.0683], ["N", 0.0, 0.0, 0.0683], ["N", 0.1667, 0.3333, 0.0683], ["N", 0.3333, 0.6667, 0.0683], ["N", 0.3333, 0.1667, 0.0683], ["N", 0.5, 0.5, 0.0683], ["N", 0.6667, 0.8333, 0.0683], ["N", 0.5, 0.0, 0.0683], ["N", 0.6667, 0.3333, 0.0683], ["N", 0.8333, 0.6667, 0.0683], ["N", 0.8333, 0.1667, 0.0683], ["Ga", 0.0, 0.5, 0.1096], ["Ga", 0.1667, 0.8333, 0.1096], ["Ga", 0.0, 0.0, 0.1096], ["Ga", 0.1667, 0.3333, 0.1096], ["Ga", 0.3333, 0.6667, 0.1096], ["Ga", 0.3333, 0.1667, 0.1096], ["Ga", 0.5, 0.5, 0.1096], ["Ga", 0.6667, 0.8333, 0.1096], ["Ga", 0.5, 0.0, 0.1096], ["Ga", 0.6667, 0.3333, 0.1096], ["Ga", 0.8333, 0.6667, 0.1096], ["Ga", 0.8333, 0.1667, 0.1096], ["N", 0.1667, 0.6667, 0.1232], ["N", 0.3333, 1.0, 0.1232], ["N", 0.1667, 0.1667, 0.1232], ["N", 0.3333, 0.5, 0.1232], ["N", 0.5, 0.8333, 0.1232], ["N", 0.5, 0.3333, 0.1232], ["N", 0.6667, 0.6667, 0.1232], ["N", 0.8333, 1.0, 0.1232], ["N", 0.6667, 0.1667, 0.1232], ["N", 0.8333, 0.5, 0.1232], ["N", 0.0, 0.8333, 0.1232], ["N", 1.0, 0.3333, 0.1232], ["Ga", 0.1667, 0.6667, 0.1645], ["Ga", 0.3333, 1.0, 0.1645], ["Ga", 0.1667, 0.1667, 0.1645], ["Ga", 0.3333, 0.5, 0.1645], ["Ga", 0.5, 0.8333, 0.1645], ["Ga", 0.5, 0.3333, 0.1645], ["Ga", 0.6667, 0.6667, 0.1645], ["Ga", 0.8333, 1.0, 0.1645], ["Ga", 0.6667, 0.1667, 0.1645], ["Ga", 0.8333, 0.5, 0.1645], ["Ga", 0.0, 0.8333, 0.1645], ["Ga", 1.0, 0.3333, 0.1645], ["N", 0.0, 0.5, 0.178], ["N", 0.1667, 0.8333, 0.178], ["N", 0.0, 0.0, 0.178], ["N", 0.1667, 0.3333, 0.178], ["N", 0.3333, 0.6667, 0.178], ["N", 0.3333, 0.1667, 0.178], ["N", 0.5, 0.5, 0.178], ["N", 0.6667, 0.8333, 0.178], ["N", 0.5, 0.0, 0.178], ["N", 0.6667, 0.3333, 0.178], ["N", 0.8333, 0.6667, 0.178], ["N", 0.8333, 0.1667, 0.178], ["Ga", 0.0, 0.5, 0.2193], ["Ga", 0.1667, 0.8333, 0.2193], ["Ga", 0.0, 0.0, 0.2193], ["Ga", 0.1667, 0.3333, 0.2193], ["Ga", 0.3333, 0.6667, 0.2193], ["Ga", 0.3333, 0.1667, 0.2193], ["Ga", 0.5, 0.5, 0.2193], ["Ga", 0.6667, 0.8333, 0.2193], ["Ga", 0.5, 0.0, 0.2193], ["Ga", 0.6667, 0.3333, 0.2193], ["Ga", 0.8333, 0.6667, 0.2193], ["Ga", 0.8333, 0.1667, 0.2193], ["N", 0.1667, 0.6667, 0.2328], ["N", 0.3333, 1.0, 0.2328], ["N", 0.1667, 0.1667, 0.2328], ["N", 0.3333, 0.5, 0.2328], ["N", 0.5, 0.8333, 0.2328], ["N", 0.5, 0.3333, 0.2328], ["N", 0.6667, 0.6667, 0.2328], ["N", 0.8333, 1.0, 0.2328], ["N", 0.6667, 0.1667, 0.2328], ["N", 0.8333, 0.5, 0.2328], ["N", 0.0, 0.8333, 0.2328], ["N", 1.0, 0.3333, 0.2328], ["H", 0.3333, 1.0, 0.2543], ["H", 0.1667, 0.1667, 0.2543], ["H", 0.3333, 0.5, 0.2543], ["H", 0.5, 0.8333, 0.2543], ["H", 0.6667, 0.6667, 0.2543], ["H", 0.6667, 0.1667, 0.2543], ["H", 0.8333, 0.5, 0.2543], ["H", 0.0, 0.8333, 0.2543], ["H", 1.0, 0.3333, 0.2543], ["O", 0.5155, 0.8266, 0.9169], ["O", 0.2396, 0.6739, 0.8446], ["O", 0.3453, 0.1901, 0.6342], ["Ta", 0.0173, 0.1193, 0.7092], ["In", 0.3541, 0.8448, 0.9404], ["Ta", 0.1186, 0.3366, 0.8355], ["O", 0.6761, 0.0809, 0.7899], ["O", 0.6228, 0.978, 0.6774], ["Ta", 0.3466, 0.2078, 0.8018], ["O", 0.1545, 0.8171, 0.6315], ["O", 0.2566, 0.4497, 0.864], ["O", 0.6326, 0.637, 0.9144], ["In", 0.6207, 0.6195, 0.7065], ["In", 0.5811, 0.5293, 0.7752], ["O", 0.575, 0.7089, 0.7941], ["O", 0.7976, 0.761, 0.6846], ["O", 0.3246, 0.7939, 0.6773], ["Ta", 0.3271, 0.6368, 0.8744], ["O", 0.2451, 0.264, 0.824], ["O", 0.1855, 0.3687, 0.9647], ["O", 0.7915, 0.2346, 0.7392], ["O", 0.7972, 0.9948, 0.9078], ["O", 0.9967, 0.3989, 0.8536], ["O", 0.8678, 0.6913, 0.8027], ["Ta", 0.6673, 0.5024, 0.9334], ["O", 0.1458, 0.7996, 0.8119], ["O", 0.0846, 0.8146, 0.9052], ["In", 0.625, 0.9976, 0.8883], ["In", 0.008, 0.3456, 0.6499], ["In", 0.6799, 0.3778, 0.8225], ["O", 0.3256, 0.6851, 0.6322], ["O", 0.9939, 0.9705, 0.6307], ["O", 0.825, 0.2774, 0.6817], ["O", 0.6325, 0.1517, 0.9135], ["O", 0.6555, 0.3447, 0.9602], ["O", 0.6533, 0.8131, 0.9631], ["Ta", 0.5242, 0.6853, 0.9382], ["Ta", 0.9417, 0.8108, 0.6606], ["Ta", 0.9429, 0.3795, 0.7127], ["O", 0.1135, 0.1014, 0.7409], ["O", 0.0756, 0.2405, 0.6772], ["O", 0.1733, 0.8089, 0.9613], ["Ta", 0.1472, 0.4509, 0.9348], ["O", 0.5713, 0.9076, 0.7449], ["In", 0.6319, 0.683, 0.8354], ["O", 0.8305, 0.8323, 0.8479], ["O", 0.8338, 0.0285, 0.7178], ["O", 0.0067, 0.9744, 0.8125], ["O", 0.0435, 0.2708, 0.9186], ["O", 0.4939, 0.614, 0.7429], ["O", 0.1868, 0.4814, 0.8089], ["O", 0.3242, 0.5492, 0.9151], ["O", 0.8236, 0.184, 0.631], ["Ta", 0.914, 0.0986, 0.9361], ["O", 0.9937, 0.8052, 0.7558], ["O", 0.4914, 0.1797, 0.818], ["O", 0.0779, 0.5066, 0.6841], ["Ta", 0.4686, 0.7405, 0.765], ["O", 0.8278, 0.6355, 0.96], ["O", 0.5713, 0.4864, 0.8213], ["O", 0.5009, 0.0209, 0.9619], ["O", 0.6651, 0.3208, 0.6315], ["O", 0.9869, 0.0129, 0.9593], ["O", 0.1561, 0.9459, 0.8553], ["O", 0.4418, 0.9627, 0.8637], ["Ta", 0.8921, 0.0362, 0.8373], ["O", 0.0243, 0.5773, 0.7848], ["Ta", 0.5074, 0.1802, 0.9358], ["Ta", 0.1595, 0.6866, 0.6579], ["O", 0.5277, 0.524, 0.961], ["O", 0.7334, 0.4362, 0.7819], ["O", 0.0456, 0.3011, 0.7265], ["O", 0.8199, 0.5226, 0.9099], ["O", 0.2743, 0.6534, 0.7638], ["Ta", 0.8851, 0.5973, 0.7639], ["Ta", 0.2481, 0.9071, 0.8841], ["O", 0.0386, 0.5083, 0.9599], ["O", 0.3523, 0.6676, 0.9618], ["O", 0.5322, 0.1829, 0.6743], ["O", 0.9545, 0.6433, 0.8562], ["Ta", 0.5233, 0.3371, 0.6528], ["O", 0.0484, 0.5119, 0.906], ["O", 0.5301, 0.3421, 0.915], ["O", 0.0567, 0.001, 0.6838], ["O", 0.1587, 0.3212, 0.6278], ["O", 0.2244, 0.0462, 0.7835], ["O", 0.7117, 0.0137, 0.8468], ["O", 0.62, 0.8071, 0.6306], ["O", 0.8479, 0.6851, 0.6313], ["Ta", 0.9142, 0.4808, 0.8755], ["O", 0.35, 0.0335, 0.913], ["O", 0.409, 0.8195, 0.8002], ["O", 0.9284, 0.5215, 0.7318], ["O", 0.4997, 0.6788, 0.6832], ["O", 0.5522, 0.4302, 0.6864], ["In", 0.0049, 0.6633, 0.9358], ["O", 0.2753, 0.7535, 0.8986], ["Ta", 0.0291, 0.9729, 0.7705], ["Ta", 0.7472, 0.0654, 0.7556], ["In", 0.5304, 0.0023, 0.8231], ["O", 0.4181, 0.3284, 0.7726], ["O", 0.5265, 0.0057, 0.6303], ["Ta", 0.4946, 0.7999, 0.6586], ["O", 0.37, 0.1721, 0.962], ["O", 0.8292, 0.1548, 0.9622], ["O", 0.73, 0.6035, 0.7433], ["O", 0.0326, 0.7254, 0.6786], ["O", 0.0175, 0.1512, 0.8626], ["O", 0.5207, 0.4738, 0.6298], ["O", 0.8663, 0.9942, 0.7703], ["In", 0.1519, 0.1507, 0.6485], ["Ta", 0.2046, 0.6638, 0.8019], ["O", 0.0351, 0.5247, 0.6302], ["Ta", 0.6553, 0.1367, 0.6575], ["Ta", 0.9977, 0.8014, 0.8309], ["O", 0.5103, 0.7196, 0.8628], ["O", 0.7361, 0.353, 0.8614], ["O", 0.9622, 0.1931, 0.8129]]}, "structure_after_r2scan": {"lattice_angstrom": [[9.567, 5.524, 0.0], [-9.567, 5.524, 0.0], [0.0, 0.0, 47.375]], "sites_fractional": [["Ga", 0.003, 0.5058, 0.5914], ["Ga", 0.1643, 0.8322, 0.5925], ["Ga", 0.9941, 0.9925, 0.5915], ["Ga", 0.1658, 0.3343, 0.5901], ["Ga", 0.3315, 0.6686, 0.5931], ["Ga", 0.3343, 0.1697, 0.5925], ["Ga", 0.5017, 0.5015, 0.5919], ["Ga", 0.6599, 0.8309, 0.5931], ["Ga", 0.4998, 0.9997, 0.5916], ["Ga", 0.6678, 0.3339, 0.5916], ["Ga", 0.8323, 0.6683, 0.5929], ["Ga", 0.8294, 0.1673, 0.5921], ["N", 0.1682, 0.6696, 0.5779], ["N", 0.3319, 0.0017, 0.5799], ["N", 0.1645, 0.1631, 0.579], ["N", 0.3349, 0.5029, 0.5791], ["N", 0.4964, 0.8329, 0.5781], ["N", 0.4999, 0.3324, 0.5783], ["N", 0.6669, 0.6685, 0.5788], ["N", 0.8295, 0.9991, 0.5797], ["N", 0.6649, 0.1674, 0.578], ["N", 0.8331, 0.5017, 0.5793], ["N", 0.999, 0.831, 0.5779], ["N", 0.997, 0.3346, 0.5784], ["Ga", 0.1675, 0.6674, 0.5373], ["Ga", 0.333, 0.0001, 0.538], ["Ga", 0.1666, 0.1657, 0.5376], ["Ga", 0.3343, 0.5015, 0.5377], ["Ga", 0.4994, 0.833, 0.5375], ["Ga", 0.5, 0.333, 0.5374], ["Ga", 0.6671, 0.6673, 0.5378], ["Ga", 0.8323, 0.9996, 0.538], ["Ga", 0.6664, 0.1668, 0.5373], ["Ga", 0.8334, 0.5006, 0.5378], ["Ga", 0.9999, 0.8326, 0.5373], ["Ga", 0.999, 0.3335, 0.5374], ["N", 0.0, 0.5, 0.5239], ["N", 0.1667, 0.8333, 0.5239], ["N", 0.0, 0.0, 0.5239], ["N", 0.1667, 0.3333, 0.5239], ["N", 0.3333, 0.6667, 0.5239], ["N", 0.3333, 0.1667, 0.5239], ["N", 0.5, 0.5, 0.5239], ["N", 0.6667, 0.8333, 0.5239], ["N", 0.5, 0.0, 0.5239], ["N", 0.6667, 0.3333, 0.5239], ["N", 0.8333, 0.6667, 0.5239], ["N", 0.8333, 0.1667, 0.5239], ["Ga", 0.0, 0.5, 0.4826], ["Ga", 0.1667, 0.8333, 0.4826], ["Ga", 0.0, 0.0, 0.4826], ["Ga", 0.1667, 0.3333, 0.4826], ["Ga", 0.3333, 0.6667, 0.4826], ["Ga", 0.3333, 0.1667, 0.4826], ["Ga", 0.5, 0.5, 0.4826], ["Ga", 0.6667, 0.8333, 0.4826], ["Ga", 0.5, 0.0, 0.4826], ["Ga", 0.6667, 0.3333, 0.4826], ["Ga", 0.8333, 0.6667, 0.4826], ["Ga", 0.8333, 0.1667, 0.4826], ["N", 0.1667, 0.6667, 0.4691], ["N", 0.3333, 1.0, 0.4691], ["N", 0.1667, 0.1667, 0.4691], ["N", 0.3333, 0.5, 0.4691], ["N", 0.5, 0.8333, 0.4691], ["N", 0.5, 0.3333, 0.4691], ["N", 0.6667, 0.6667, 0.4691], ["N", 0.8333, 1.0, 0.4691], ["N", 0.6667, 0.1667, 0.4691], ["N", 0.8333, 0.5, 0.4691], ["N", 0.0, 0.8333, 0.4691], ["N", 1.0, 0.3333, 0.4691], ["Ga", 0.1667, 0.6667, 0.4278], ["Ga", 0.3333, 1.0, 0.4278], ["Ga", 0.1667, 0.1667, 0.4278], ["Ga", 0.3333, 0.5, 0.4278], ["Ga", 0.5, 0.8333, 0.4278], ["Ga", 0.5, 0.3333, 0.4278], ["Ga", 0.6667, 0.6667, 0.4278], ["Ga", 0.8333, 1.0, 0.4278], ["Ga", 0.6667, 0.1667, 0.4278], ["Ga", 0.8333, 0.5, 0.4278], ["Ga", 0.0, 0.8333, 0.4278], ["Ga", 1.0, 0.3333, 0.4278], ["N", 0.0, 0.5, 0.4143], ["N", 0.1667, 0.8333, 0.4143], ["N", 0.0, 0.0, 0.4143], ["N", 0.1667, 0.3333, 0.4143], ["N", 0.3333, 0.6667, 0.4143], ["N", 0.3333, 0.1667, 0.4143], ["N", 0.5, 0.5, 0.4143], ["N", 0.6667, 0.8333, 0.4143], ["N", 0.5, 0.0, 0.4143], ["N", 0.6667, 0.3333, 0.4143], ["N", 0.8333, 0.6667, 0.4143], ["N", 0.8333, 0.1667, 0.4143], ["Ga", 0.0, 0.5, 0.373], ["Ga", 0.1667, 0.8333, 0.373], ["Ga", 0.0, 0.0, 0.373], ["Ga", 0.1667, 0.3333, 0.373], ["Ga", 0.3333, 0.6667, 0.373], ["Ga", 0.3333, 0.1667, 0.373], ["Ga", 0.5, 0.5, 0.373], ["Ga", 0.6667, 0.8333, 0.373], ["Ga", 0.5, 0.0, 0.373], ["Ga", 0.6667, 0.3333, 0.373], ["Ga", 0.8333, 0.6667, 0.373], ["Ga", 0.8333, 0.1667, 0.373], ["N", 0.1667, 0.6667, 0.3594], ["N", 0.3333, 1.0, 0.3594], ["N", 0.1667, 0.1667, 0.3594], ["N", 0.3333, 0.5, 0.3594], ["N", 0.5, 0.8333, 0.3594], ["N", 0.5, 0.3333, 0.3594], ["N", 0.6667, 0.6667, 0.3594], ["N", 0.8333, 1.0, 0.3594], ["N", 0.6667, 0.1667, 0.3594], ["N", 0.8333, 0.5, 0.3594], ["N", 0.0, 0.8333, 0.3594], ["N", 1.0, 0.3333, 0.3594], ["H", 0.3333, 1.0, 0.3379], ["H", 0.1667, 0.1667, 0.3379], ["H", 0.3333, 0.5, 0.3379], ["H", 0.5, 0.8333, 0.3379], ["H", 0.6667, 0.6667, 0.3379], ["H", 0.6667, 0.1667, 0.3379], ["H", 0.8333, 0.5, 0.3379], ["H", 0.0, 0.8333, 0.3379], ["H", 1.0, 0.3333, 0.3379], ["Ga", 0.0057, 0.4986, 0.9995], ["Ga", 0.1677, 0.8312, 1.0], ["Ga", 0.9994, 0.0003, 0.9983], ["Ga", 0.1694, 0.3336, 0.0023], ["Ga", 0.3362, 0.6667, 0.002], ["Ga", 0.3345, 0.1654, 0.9994], ["Ga", 0.5014, 0.4998, 0.0007], ["Ga", 0.6675, 0.8332, 0.0013], ["Ga", 0.5001, 0.0032, 0.0004], ["Ga", 0.6666, 0.3351, 0.9996], ["Ga", 0.8326, 0.6642, 0.9991], ["Ga", 0.8318, 0.1654, 0.0011], ["N", 0.1682, 0.6648, 0.0141], ["N", 0.3314, 0.9979, 0.014], ["N", 0.1667, 0.1643, 0.013], ["N", 0.3371, 0.5009, 0.0146], ["N", 0.5023, 0.8372, 0.014], ["N", 0.5008, 0.3341, 0.0138], ["N", 0.6693, 0.6665, 0.0139], ["N", 0.8342, 0.9996, 0.0137], ["N", 0.667, 0.1694, 0.0134], ["N", 0.8374, 0.499, 0.0125], ["N", 0.9995, 0.8329, 0.0119], ["N", 0.9997, 0.3315, 0.0139], ["Ga", 0.1665, 0.6664, 0.055], ["Ga", 0.3329, 0.9997, 0.0548], ["Ga", 0.1667, 0.1656, 0.0544], ["Ga", 0.3344, 0.5004, 0.0554], ["Ga", 0.5004, 0.8344, 0.055], ["Ga", 0.5, 0.3333, 0.0547], ["Ga", 0.6673, 0.6665, 0.0549], ["Ga", 0.8339, 1.0, 0.0548], ["Ga", 0.6665, 0.1673, 0.0547], ["Ga", 0.8339, 0.4998, 0.0542], ["Ga", 0.9998, 0.8334, 0.054], ["Ga", 0.9997, 0.3336, 0.055], ["N", 0.0, 0.5, 0.0683], ["N", 0.1667, 0.8333, 0.0683], ["N", 0.0, 0.0, 0.0683], ["N", 0.1667, 0.3333, 0.0683], ["N", 0.3333, 0.6667, 0.0683], ["N", 0.3333, 0.1667, 0.0683], ["N", 0.5, 0.5, 0.0683], ["N", 0.6667, 0.8333, 0.0683], ["N", 0.5, 0.0, 0.0683], ["N", 0.6667, 0.3333, 0.0683], ["N", 0.8333, 0.6667, 0.0683], ["N", 0.8333, 0.1667, 0.0683], ["Ga", 0.0, 0.5, 0.1096], ["Ga", 0.1667, 0.8333, 0.1096], ["Ga", 0.0, 0.0, 0.1096], ["Ga", 0.1667, 0.3333, 0.1096], ["Ga", 0.3333, 0.6667, 0.1096], ["Ga", 0.3333, 0.1667, 0.1096], ["Ga", 0.5, 0.5, 0.1096], ["Ga", 0.6667, 0.8333, 0.1096], ["Ga", 0.5, 0.0, 0.1096], ["Ga", 0.6667, 0.3333, 0.1096], ["Ga", 0.8333, 0.6667, 0.1096], ["Ga", 0.8333, 0.1667, 0.1096], ["N", 0.1667, 0.6667, 0.1232], ["N", 0.3333, 1.0, 0.1232], ["N", 0.1667, 0.1667, 0.1232], ["N", 0.3333, 0.5, 0.1232], ["N", 0.5, 0.8333, 0.1232], ["N", 0.5, 0.3333, 0.1232], ["N", 0.6667, 0.6667, 0.1232], ["N", 0.8333, 1.0, 0.1232], ["N", 0.6667, 0.1667, 0.1232], ["N", 0.8333, 0.5, 0.1232], ["N", 0.0, 0.8333, 0.1232], ["N", 1.0, 0.3333, 0.1232], ["Ga", 0.1667, 0.6667, 0.1645], ["Ga", 0.3333, 1.0, 0.1645], ["Ga", 0.1667, 0.1667, 0.1645], ["Ga", 0.3333, 0.5, 0.1645], ["Ga", 0.5, 0.8333, 0.1645], ["Ga", 0.5, 0.3333, 0.1645], ["Ga", 0.6667, 0.6667, 0.1645], ["Ga", 0.8333, 1.0, 0.1645], ["Ga", 0.6667, 0.1667, 0.1645], ["Ga", 0.8333, 0.5, 0.1645], ["Ga", 0.0, 0.8333, 0.1645], ["Ga", 1.0, 0.3333, 0.1645], ["N", 0.0, 0.5, 0.178], ["N", 0.1667, 0.8333, 0.178], ["N", 0.0, 0.0, 0.178], ["N", 0.1667, 0.3333, 0.178], ["N", 0.3333, 0.6667, 0.178], ["N", 0.3333, 0.1667, 0.178], ["N", 0.5, 0.5, 0.178], ["N", 0.6667, 0.8333, 0.178], ["N", 0.5, 0.0, 0.178], ["N", 0.6667, 0.3333, 0.178], ["N", 0.8333, 0.6667, 0.178], ["N", 0.8333, 0.1667, 0.178], ["Ga", 0.0, 0.5, 0.2193], ["Ga", 0.1667, 0.8333, 0.2193], ["Ga", 0.0, 0.0, 0.2193], ["Ga", 0.1667, 0.3333, 0.2193], ["Ga", 0.3333, 0.6667, 0.2193], ["Ga", 0.3333, 0.1667, 0.2193], ["Ga", 0.5, 0.5, 0.2193], ["Ga", 0.6667, 0.8333, 0.2193], ["Ga", 0.5, 0.0, 0.2193], ["Ga", 0.6667, 0.3333, 0.2193], ["Ga", 0.8333, 0.6667, 0.2193], ["Ga", 0.8333, 0.1667, 0.2193], ["N", 0.1667, 0.6667, 0.2328], ["N", 0.3333, 1.0, 0.2328], ["N", 0.1667, 0.1667, 0.2328], ["N", 0.3333, 0.5, 0.2328], ["N", 0.5, 0.8333, 0.2328], ["N", 0.5, 0.3333, 0.2328], ["N", 0.6667, 0.6667, 0.2328], ["N", 0.8333, 1.0, 0.2328], ["N", 0.6667, 0.1667, 0.2328], ["N", 0.8333, 0.5, 0.2328], ["N", 0.0, 0.8333, 0.2328], ["N", 1.0, 0.3333, 0.2328], ["H", 0.3333, 1.0, 0.2543], ["H", 0.1667, 0.1667, 0.2543], ["H", 0.3333, 0.5, 0.2543], ["H", 0.5, 0.8333, 0.2543], ["H", 0.6667, 0.6667, 0.2543], ["H", 0.6667, 0.1667, 0.2543], ["H", 0.8333, 0.5, 0.2543], ["H", 0.0, 0.8333, 0.2543], ["H", 1.0, 0.3333, 0.2543], ["O", 0.5036, 0.8185, 0.9159], ["O", 0.2231, 0.6631, 0.8453], ["O", 0.3407, 0.1951, 0.6338], ["Ta", 0.0066, 0.1144, 0.71], ["In", 0.3459, 0.8399, 0.9409], ["Ta", 0.094, 0.3174, 0.8382], ["O", 0.6626, 0.0749, 0.7906], ["O", 0.6166, 0.9803, 0.6775], ["Ta", 0.3372, 0.2116, 0.8041], ["O", 0.152, 0.8164, 0.6312], ["O", 0.2264, 0.4363, 0.867], ["O", 0.6236, 0.6322, 0.9146], ["In", 0.6141, 0.621, 0.7064], ["In", 0.5613, 0.5141, 0.7735], ["O", 0.5594, 0.6939, 0.7942], ["O", 0.7927, 0.762, 0.6848], ["O", 0.3202, 0.7956, 0.6769], ["Ta", 0.3095, 0.6265, 0.8756], ["O", 0.2291, 0.2568, 0.8271], ["O", 0.1773, 0.3628, 0.9644], ["O", 0.7833, 0.2276, 0.7395], ["O", 0.7838, 0.9884, 0.9081], ["O", 0.9651, 0.3732, 0.8548], ["O", 0.8413, 0.6589, 0.8055], ["Ta", 0.6571, 0.4987, 0.9342], ["O", 0.1245, 0.7824, 0.8115], ["O", 0.0712, 0.8101, 0.9059], ["In", 0.612, 0.9936, 0.8887], ["In", 0.0006, 0.3454, 0.6503], ["In", 0.6706, 0.3691, 0.8208], ["O", 0.3223, 0.6858, 0.632], ["O", 0.9934, 0.9718, 0.6305], ["O", 0.8149, 0.2794, 0.6822], ["O", 0.6239, 0.1521, 0.913], ["O", 0.6466, 0.3401, 0.9602], ["O", 0.6533, 0.8163, 0.9624], ["Ta", 0.5188, 0.6852, 0.9387], ["Ta", 0.9368, 0.8122, 0.6607], ["Ta", 0.9355, 0.376, 0.713], ["O", 0.102, 0.0893, 0.7411], ["O", 0.0541, 0.2294, 0.6769], ["O", 0.1662, 0.8053, 0.9615], ["Ta", 0.1332, 0.4384, 0.9343], ["O", 0.5577, 0.8992, 0.7461], ["In", 0.6113, 0.6583, 0.8353], ["O", 0.808, 0.8096, 0.8489], ["O", 0.8235, 0.0215, 0.7182], ["O", 0.9788, 0.95, 0.8133], ["O", 0.0324, 0.2586, 0.9182], ["O", 0.4812, 0.6082, 0.7424], ["O", 0.1602, 0.4618, 0.8111], ["O", 0.3136, 0.5449, 0.9166], ["O", 0.8164, 0.1864, 0.6309], ["Ta", 0.9024, 0.0891, 0.9365], ["O", 0.9782, 0.7949, 0.7593], ["O", 0.479, 0.1715, 0.8175], ["O", 0.0708, 0.5043, 0.6846], ["Ta", 0.4539, 0.7302, 0.7659], ["O", 0.8208, 0.6327, 0.9601], ["O", 0.5429, 0.4599, 0.82], ["O", 0.4944, 0.0186, 0.9615], ["O", 0.6608, 0.3237, 0.6314], ["O", 0.9802, 0.0077, 0.9594], ["O", 0.1391, 0.9313, 0.8553], ["O", 0.4256, 0.9518, 0.8641], ["Ta", 0.8714, 0.0151, 0.8394], ["O", 0.0034, 0.5569, 0.7858], ["Ta", 0.4963, 0.1766, 0.9358], ["Ta", 0.1545, 0.6868, 0.6578], ["O", 0.5208, 0.523, 0.9615], ["O", 0.7105, 0.4182, 0.7794], ["O", 0.0389, 0.2963, 0.7266], ["O", 0.8089, 0.5138, 0.9108], ["O", 0.2576, 0.635, 0.7651], ["Ta", 0.8693, 0.5853, 0.7647], ["Ta", 0.2339, 0.9001, 0.8846], ["O", 0.0327, 0.5044, 0.9598], ["O", 0.3567, 0.6734, 0.963], ["O", 0.5226, 0.1835, 0.6736], ["O", 0.947, 0.6316, 0.8576], ["Ta", 0.5184, 0.3404, 0.6525], ["O", 0.0368, 0.5007, 0.9057], ["O", 0.5192, 0.3395, 0.9156], ["O", 0.0526, 0.0008, 0.6838], ["O", 0.1514, 0.3201, 0.6281], ["O", 0.2082, 0.0473, 0.7872], ["O", 0.6925, 0.9985, 0.8473], ["O", 0.6175, 0.8118, 0.6305], ["O", 0.8445, 0.6876, 0.6312], ["Ta", 0.8928, 0.4661, 0.8766], ["O", 0.3405, 0.0324, 0.9125], ["O", 0.3921, 0.806, 0.8008], ["O", 0.9194, 0.5173, 0.7323], ["O", 0.4958, 0.681, 0.6828], ["O", 0.5429, 0.4318, 0.6861], ["In", 0.9972, 0.6571, 0.9362], ["O", 0.261, 0.7478, 0.8996], ["Ta", 0.0183, 0.968, 0.7718], ["Ta", 0.7345, 0.0583, 0.7564], ["In", 0.5125, 0.9914, 0.8232], ["O", 0.3883, 0.3198, 0.7727], ["O", 0.521, 0.0072, 0.6301], ["Ta", 0.4908, 0.8027, 0.6584], ["O", 0.3583, 0.167, 0.9619], ["O", 0.8238, 0.1543, 0.9621], ["O", 0.7191, 0.5988, 0.7434], ["O", 0.0267, 0.7245, 0.6783], ["O", 0.9986, 0.1315, 0.8644], ["O", 0.5182, 0.4776, 0.6294], ["O", 0.8551, 0.9899, 0.7707], ["In", 0.1468, 0.1522, 0.6493], ["Ta", 0.1853, 0.645, 0.8027], ["O", 0.0316, 0.5252, 0.6301], ["Ta", 0.648, 0.1385, 0.6576], ["Ta", 0.98, 0.7835, 0.8316], ["O", 0.4873, 0.6943, 0.862], ["O", 0.7138, 0.3521, 0.8612], ["O", 0.9431, 0.1716, 0.8148]]}, "definitions": "The barrier for holes is the channel's valence edge less the insulator's, and that for electrons is the insulator's conduction edge less the channel's. By our own rule, the glass's valence edge passes over one filled level for every 20 anions, which in oxides usually puts it 0.2 to 0.7 eV under the highest, and with nitrogen can put it further. Its conduction edge passes over up to as many empty levels that are spread over fewer than ten atoms.", "run_times": ["r²SCAN and HSE06 on the channel's crystal (4 atoms): 11 s on 16 vCPUs (Intel Xeon).", "melt, quench and vibrations of the glass with PET-MAD, 6 runs (96 atoms): 2,368 to 2,606 s each on 4 vCPUs (AMD EPYC).", "r²SCAN relaxation of the glass in the DFT code, 6 runs (96 atoms): 243 to 528 s each on 16 vCPUs (AMD EPYC).", "levels of the glass in the DFT code, once with HSE06 and twice with dielectric-dependent PBE0, 6 runs (96 atoms): 219 to 619 s each on 16 vCPUs (AMD EPYC, Intel Xeon).", "melt and quench of the insulator on the channel with PET-MAD, 10 runs (286 atoms): 1,297 to 4,021 s each on 16 vCPUs (AMD EPYC).", "r²SCAN relaxation of the stack in the DFT code, 10 runs (376 atoms): 356 to 1,114 s each on 16 vCPUs (AMD EPYC, Intel Xeon)."]}